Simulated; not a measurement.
{"formula": "Ca2MgMoO6", "space_group": "P2_1/c", "property": "elastic stiffness", "method": {"name": "r²SCAN, from the stresses under strains of about 1% with the atoms relaxed, at 0 K", "program": "dft", "known_error": "In our tests of r²SCAN on semiconductors and insulators without moments, the bulk modulus was typically 6% from the measured one (167 crystals), and the shear modulus 4%, mostly too high (57)."}, "notes": ["The constants are the independent ones, in Voigt's notation, with x along a and y in the plane of a and b.", "The first three moduli are a polycrystal's, as Hill's means of Reuss's and Voigt's bounds, and they give the sound speeds and the Debye temperature. The hydrostatic bulk modulus is a single crystal's, in the limit of zero pressure. The minimum conductivity is Cahill's estimate of what vibrations alone would carry in the same solid fully disordered, at high temperature, and isn't the crystal's.", "An elastically stable crystal can still have unstable vibrations.", "The remaining notes are on the crystal's structure and ground state.", "The gap in r²SCAN is typically 20 to 30% too narrow, by our tests."], "values": {"bulk_modulus_GPa": 149, "shear_modulus_GPa": 85.5, "young_modulus_GPa": 215, "poisson_ratio": 0.26, "elastically_stable": true, "elastic_constants_GPa": {"C11": 256, "C12": 99.9, "C13": 92.7, "C22": 251, "C23": 92.7, "C33": 261, "C44": 104, "C55": 88.9, "C66": 77.0, "C15": 2.8, "C25": -3.7, "C35": 6.6, "C46": 0.0}, "density_g_per_cm3": 4.28, "hydrostatic_bulk_modulus_GPa": 149, "bulk_modulus_bounds_GPa": [149, 149], "shear_modulus_bounds_GPa": [84.9, 86.2], "universal_anisotropy_index": 0.07, "bulk_over_shear_modulus": 1.74, "young_moduli_along_x_y_z_GPa": [202, 197, 212], "linear_compressibilities_along_x_y_z_per_TPa": [2.21, 2.28, 2.24], "longitudinal_sound_speed_km_per_s": 7.83, "transverse_sound_speed_km_per_s": 4.47, "mean_sound_speed_km_per_s": 4.97, "debye_temperature_K": 655, "minimum_lattice_thermal_conductivity_W_per_m_K": 1.8}, "structure": {"cell": {"a": 5.39, "b": 5.551, "c": 9.378, "beta": 124.97}, "sites": [["Ca", "4e", 0.236, 0.0523, 0.7479], ["Mg", "2a", 0, 0, 0], ["Mo", "2d", 0.5, 0, 0.5], ["O", "4e", 0.1698, 0.195, 0.4563], ["O", "4e", 0.2592, 0.716, 0.4511], ["O", "4e", 0.348, 0.0272, 0.2595]], "relaxed_in": "r²SCAN", "starting_structure": "a calculated one from the Alexandria database"}, "ground_state": {"method": "r²SCAN", "program": "dft", "energy_above_hull_meV_per_atom": 0, "magnetic_order": "none"}, "run_times": {"this_property": ["r²SCAN relaxation in a fixed cell for the elastic constants, 9 runs (20 atoms, 90 k-points): from 9 s (1 step) to 29 s (4 steps) on 16 vCPUs (AMD EPYC), summing to 2.6 min."]}}